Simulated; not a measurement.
{"formula": "WMo3S8", "space_group": "P-6m2", "property": "lattice thermal conductivity", "of": {"temperature_K": 600}, "method": {"name": "the phonons' Boltzmann equation with three-phonon, four-phonon and isotope scattering, and wave-like tunnelling between branches, on forces from r²SCAN+rVV10", "program": "The DFT code, phono3py 4.13 and FourPhonon 1.3, with our own scripts for the force constants", "known_error": "In our test of r²SCAN+rVV10 near 300 K on 14 crystals of layers or chains, and none of molecules, it was typically a factor of 1.4 from the measured value, and mostly too high."}, "notes": ["W and Mo are ordered here on sites with like surroundings, over which a real sample may mix them at random. The conductivity is the ordered model's. Scattering by disorder is left out, so the disordered alloy's may be several times lower, above all where it mixes unlike masses.", "The conductivity is a mean over directions, for the perfect lattice as it is at 0 K, whether or not that survives to this temperature.", "The force constants were fitted to the forces in 90 randomly displaced supercells, with Born charges found by perturbation theory with r²SCAN.", "Across weak bonds the value is the least sure: in three layered crystals, other random supercells moved it by 11 to 24%, and the ratio of the best direction to the worst by up to 37%.", "The strongest bonds set the cubic forces' share, which says little of a loosely held atom.", "The carriers' medians are weighted by the heat that each mode carries, and that of the free path needn't be the product of the other two. These medians follow whichever modes still carry the heat, so more scattering can raise them.", "The carriers' speed along a direction is only its part that way, and the figures that name no direction are of the mean.", "Branches are counted from the lowest at each wavevector.", "The phonons' mesh has 675 wavevectors, and a listed mode's share of the heat is that of all its equivalent wavevectors together. The modes nearest Γ also stand for the longer waves that the mesh misses, so their shares, and those of the lowest frequencies, depend on the mesh.", "The grains' walls are taken to scatter every phonon.", "Wavevectors q are in the reciprocal axes of the conventional cell.", "The values leave out spin–orbit coupling."], "caution": "Some of these results are doubtful; see the notes after them.", "structure": {"cell": {"a": 3.172, "c": 24.897}, "sites": [["W", "1a", 0, 0, 0], ["Mo", "1b", 0, 0, 0.5], ["Mo", "2h", "1/3", "2/3", 0.2503], ["S", "2g", 0, 0, 0.1878], ["S", "2g", 0, 0, 0.3128], ["S", "2h", "1/3", "2/3", 0.0627], ["S", "2h", "1/3", "2/3", 0.4375]], "relaxed_in": "r²SCAN+rVV10", "starting_structure": "a calculated one from the Alexandria database"}, "values": {"conductivity_W_per_m_K": 42, "conductivity_by_axis_W_per_m_K": {"a": 62, "b": 62, "c": 0.72}, "isotopically_pure_conductivity_W_per_m_K": 47, "conductivity_in_100_nm_grains_W_per_m_K": 20, "lattice_thermal_diffusivity_mm2_per_s": 19, "isochoric_heat_capacity_MJ_per_m3_K": 2.19, "heat_carriers": {"median_free_path_nm": 100, "median_speed_km_per_s": 3.4, "median_lifetime_ps": 21, "percent_of_heat_capacity_that_carries_half_the_heat": 5.0}, "heat_carriers_along_the_best_direction": {"median_speed_km_per_s": 2.9, "median_lifetime_ps": 21, "percent_of_heat_capacity_that_carries_half_the_heat": 2.9}, "heat_carriers_along_the_worst_direction": {"median_speed_km_per_s": 1.6, "median_lifetime_ps": 50, "percent_of_heat_capacity_that_carries_half_the_heat": 0.05}, "frequency_below_which_heat_is_carried_cm-1": {"50%": 111, "90%": 162}, "percent_of_heat_by_frequency_cm-1": {"0 to 60": 15, "60 to 80": 12, "80 to 100": 15, "100 to 120": 19, "120 to 140": 17, "140 to 160": 10, "160 to 180": 6, "over 180": 5}, "percent_of_heat_by_branch": {"1": 11, "2": 9, "3": 7, "4": 6, "5": 11, "6": 6, "7 to 36": 50}, "modes_that_carry_the_most_heat": [{"branch": 10, "at": "q = (1/15, 0, 1/3)", "equivalent_wavevectors": 12, "frequency_cm-1": 56, "speed_km_per_s": 6.5, "lifetime_ps": 29, "percent_of_heat": 1.9}, {"branch": 9, "at": "q = (2/15, 1/15, 1/3)", "equivalent_wavevectors": 24, "frequency_cm-1": 112, "speed_km_per_s": 3.9, "lifetime_ps": 39, "percent_of_heat": 1.8}, {"branch": 9, "at": "q = (1/15, 1/15, 1/3)", "equivalent_wavevectors": 12, "frequency_cm-1": 80, "speed_km_per_s": 4.8, "lifetime_ps": 45, "percent_of_heat": 1.5}, {"branch": 9, "at": "q = (2/15, 0, 1/3)", "equivalent_wavevectors": 12, "frequency_cm-1": 91, "speed_km_per_s": 4.7, "lifetime_ps": 59, "percent_of_heat": 1.5}, {"branch": 5, "at": "q = (1/5, 2/15, 1/3)", "equivalent_wavevectors": 24, "frequency_cm-1": 119, "speed_km_per_s": 2.7, "lifetime_ps": 86, "percent_of_heat": 1.4}, {"branch": 5, "at": "q = (2/15, 1/15, 1/3)", "equivalent_wavevectors": 24, "frequency_cm-1": 77, "speed_km_per_s": 3.1, "lifetime_ps": 44, "percent_of_heat": 1.2}, {"branch": 11, "at": "q = (1/15, 0, 1/3)", "equivalent_wavevectors": 12, "frequency_cm-1": 59, "speed_km_per_s": 5.9, "lifetime_ps": 28, "percent_of_heat": 1.1}, {"branch": 8, "at": "q = (1/15, 0, 0)", "equivalent_wavevectors": 6, "frequency_cm-1": 50, "speed_km_per_s": 5.3, "lifetime_ps": 32, "percent_of_heat": 1.1}], "heat_capacity_weighted_anharmonic_linewidth_percent_of_frequency": 0.4, "cubic_forces_at_classical_thermal_displacements_percent_of_harmonic": 17, "four_phonon_percent_of_heat_carrying_phonons_scattering": 6, "tunnelling_percent_of_conductivity": 0}, "ground_state": {"method": "r²SCAN+rVV10", "program": "dft", "energy_above_hull_meV_per_atom": 0, "magnetic_order": "none"}, "notes_on_the_results": {"notes": ["The conductivity would be 11% higher without four-phonon scattering, and 24% lower in the relaxation-time approximation.", "Our own correction for the longest sound waves, which phono3py's mesh samples poorly, gives 3% of the conductivity.", "In its harmonic spectrum, by frozen waves, a mode at Γ or on the zone's boundary is too soft, beside the calculation's noise, to be sure of its frequency or that it's real.", "The remaining notes are on the crystal's structure and ground state.", "The crystal's relaxation began in space group P3m1 with 12 atoms in the primitive cell, and ended within 0.03 Å of the higher symmetry of space group P-6m2.", "At its size, the gap in r²SCAN+rVV10 is typically 20 to 40% too narrow, by our tests, and can be under half the real one."]}, "run_times": {"this_property": ["Drawing of randomly displaced supercells: 1 s on 4 vCPUs (Intel Xeon).", "r²SCAN+rVV10 single point, 94 runs: from 6 s (36 atoms, 9 k-points) to 25 s (48 atoms, 9 k-points) on 16 vCPUs, summing to 20 min.", "r²SCAN DFPT permittivity and Born charges with their ground state (12 atoms, 162 k-points, 162-point k-mesh for the density and further k-points of its own for the field's response): 25 s on 16 vCPUs (AMD EPYC).", "phono3py and FourPhonon, phonon Boltzmann transport with three-phonon scattering and randomly sampled four-phonon processes, after a fit of force constants to given forces (12 atoms, 675 three-phonon q-points): 4.5 min on 16 vCPUs (Intel Xeon).", "Together these used 6.5 vCPU-hours."]}}